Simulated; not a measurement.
{"series": "Ag on La's site in different crystals", "what_changes": "the host, in order of its band gap", "about": "These values are gathered from the members' own records, and the series may have further members that aren't given here. A pair of members is compared in the methods that have both. The methods disagree on it if two put it in opposite orders, each by more than any stated margin, and it's otherwise too close to tell if one is within that margin. Signs are counted likewise. A percentage is null where the mean size is within the margin. Agreement between methods doesn't show that they're right.", "quantities": [{"quantity": "the acceptor level, at which it turns negative, in eV above the valence-band top", "methods_and_checks": ["Each member is one guest atom in a supercell at one k-point, corrected for the cell's size, and usually by a larger cell in r²SCAN, which in narrow gaps has four. With VASP its structures were searched for in PBEsol and relaxed in r²SCAN, with rVV10 where that is named. The hybrids HSE06 and DD-RSH-CAM, in our DFT code, start mainly from those and from each other's, and r²SCAN's levels are set against HSE06's band edges, so the three aren't independent. Spin–orbit coupling is left out. Where an element has several sites, members may be on different ones. A value that isn't settled is left out, and the members' own records have further doubts. On 104 measured levels r²SCAN was 14% of the gap off on average, which passed our mark. It missed on 3d metals on a site and in Ge. On 105 measured levels HSE06 was 13% of the gap off on average, which passed our mark. It missed on 3d metals on a site, on interstitials and in Ge. On 98 measured levels DD-RSH-CAM was 16% of the gap off on average, which passed our mark. It missed on 3d metals on a site, on interstitials, in Ge, on single acceptors, on interstitial hydrogen and on 3d metals. The tests of the method as it's run here weren't blind: the calculation, and our rules for which values count, were refined after results on those cases had been seen, though nothing was fitted to them. In earlier blind tests against measurement, all three passed our mark on hydrogen and missed it on single donors, and r²SCAN passed it on 3d metals and missed it on single acceptors. A level in the gap is never negative, so the tally of signs says nothing here."], "members": [{"member": "La2O3 (Ia-3)", "r²SCAN": 1.73, "HSE06": 1.66, "DD-RSH-CAM": 2.33}, {"member": "La2O3 (P-3m1)", "note": "It is (0/−2) in r²SCAN and HSE06. It is (+1/−2) in DD-RSH-CAM. HSE06 isn't given the part of the larger supercell's change that it has already gained.", "r²SCAN": 1.78, "HSE06": 1.59, "DD-RSH-CAM": 2.1}, {"member": "LaAlO3 (R-3c)", "note": "It is (+1/−1) in DD-RSH-CAM. It isn't settled in r²SCAN.", "HSE06": 0.84, "DD-RSH-CAM": 1.33}], "agreement": {"margin": 0.05, "all methods": {"on_each_member's_sign": {"agree": 3, "disagree": 0}, "on_each_pair's_order": {"agree": 2, "disagree": 0, "too_close_to_tell": 1}}, "DD-RSH-CAM against HSE06": {"on_each_member's_sign": {"agree": 3, "disagree": 0}, "on_each_pair's_order": {"agree": 3, "disagree": 0}, "mean_difference": 0.557, "mean_absolute_difference_as_percent_of_the_mean_size": 40.8, "mean_absolute_difference_in_changes_between_members_as_percent_of_their_mean_size": 22.0}, "r²SCAN against HSE06": {"on_each_member's_sign": {"agree": 2, "disagree": 0}, "on_each_pair's_order": {"agree": 0, "disagree": 0, "too_close_to_tell": 1}, "mean_difference": 0.13, "mean_absolute_difference_as_percent_of_the_mean_size": 8.0, "mean_absolute_difference_in_changes_between_members_as_percent_of_their_mean_size": 171.4}}}, {"quantity": "formation energy from the elements at 0 K, with the Fermi level in mid-gap, in eV", "methods_and_checks": ["The guest comes from its element at 0 K, and any atom that it replaces returns to its own, so no compound limits their chemical potentials. The Fermi level is in the middle of HSE06's gap, and each method has its own lowest charge there. The elements have r²SCAN's structures and magnetic orders in each method, but for weak moments and moves worth under 0.05 eV, and any change that r²SCAN found in a larger supercell is added in each. Unless it's noted otherwise, the r²SCAN and rev-vdW-DF2 values are VASP's, shifted by our DFT code's difference from it on single points in r²SCAN. The HSE06 value comes from the same code and supercells as its levels, with no dispersion forces. The rev-vdW-DF2 value comes from single points in VASP on r²SCAN's structures and spins, at each charge within 0.5 eV of the lowest in r²SCAN. HSE06's and rev-vdW-DF2's formation energies haven't been checked against measurements."], "members": [{"member": "La2O3 (Ia-3)", "r²SCAN": 8.92, "rev-vdW-DF2": 8.37}, {"member": "La2O3 (P-3m1)", "note": "HSE06's value rests on elemental La, and a hybrid is poorly suited to a metal with partly filled d bands. HSE06 isn't given the part of the larger supercell's change that it has already gained.", "r²SCAN": 7.97, "HSE06": 7.85, "rev-vdW-DF2": 7.48}, {"member": "LaAlO3 (R-3c)", "note": "HSE06's value rests on elemental La, and a hybrid is poorly suited to a metal with partly filled d bands.", "r²SCAN": 8.3, "HSE06": 8.07, "rev-vdW-DF2": 7.95}], "agreement": {"margin": 0.1, "all methods": {"on_each_member's_sign": {"agree": 3, "disagree": 0}, "on_each_pair's_order": {"agree": 3, "disagree": 0}}, "rev-vdW-DF2 against r²SCAN": {"on_each_member's_sign": {"agree": 3, "disagree": 0}, "on_each_pair's_order": {"agree": 3, "disagree": 0}, "mean_difference": -0.463, "mean_absolute_difference_as_percent_of_the_mean_size": 5.5, "mean_absolute_difference_in_changes_between_members_as_percent_of_their_mean_size": 21.1}, "HSE06 against r²SCAN": {"on_each_member's_sign": {"agree": 2, "disagree": 0}, "on_each_pair's_order": {"agree": 1, "disagree": 0}, "mean_difference": -0.175, "mean_absolute_difference_as_percent_of_the_mean_size": 2.2, "mean_absolute_difference_in_changes_between_members_as_percent_of_their_mean_size": 33.3}}}, {"quantity": "the donor level, at which it stops being positive, in eV below the conduction-band bottom", "methods_and_checks": ["Each member is one guest atom in a supercell at one k-point, corrected for the cell's size, and usually by a larger cell in r²SCAN, which in narrow gaps has four. With VASP its structures were searched for in PBEsol and relaxed in r²SCAN, with rVV10 where that is named. The hybrids HSE06 and DD-RSH-CAM, in our DFT code, start mainly from those and from each other's, and r²SCAN's levels are set against HSE06's band edges, so the three aren't independent. Spin–orbit coupling is left out. Where an element has several sites, members may be on different ones. A value that isn't settled is left out, and the members' own records have further doubts. On 104 measured levels r²SCAN was 14% of the gap off on average, which passed our mark. It missed on 3d metals on a site and in Ge. On 105 measured levels HSE06 was 13% of the gap off on average, which passed our mark. It missed on 3d metals on a site, on interstitials and in Ge. On 98 measured levels DD-RSH-CAM was 16% of the gap off on average, which passed our mark. It missed on 3d metals on a site, on interstitials, in Ge, on single acceptors, on interstitial hydrogen and on 3d metals. The tests of the method as it's run here weren't blind: the calculation, and our rules for which values count, were refined after results on those cases had been seen, though nothing was fitted to them. In earlier blind tests against measurement, all three passed our mark on hydrogen and missed it on single donors, and r²SCAN passed it on 3d metals and missed it on single acceptors. A level in the gap is never negative, so the tally of signs says nothing here."], "members": [{"member": "La2O3 (P-3m1)", "note": "It is (+2/0) in r²SCAN and HSE06. It is (+1/−2) in DD-RSH-CAM. HSE06 isn't given the part of the larger supercell's change that it has already gained.", "r²SCAN": 4.09, "HSE06": 3.94, "DD-RSH-CAM": 4.14}, {"member": "LaAlO3 (R-3c)", "note": "It is (+2/0) in HSE06. It is (+1/−1) in DD-RSH-CAM. It isn't settled in r²SCAN.", "HSE06": 5.02, "DD-RSH-CAM": 5.09}], "agreement": {"margin": 0.05, "all methods": {"on_each_member's_sign": {"agree": 2, "disagree": 0}, "on_each_pair's_order": {"agree": 1, "disagree": 0}}, "DD-RSH-CAM against HSE06": {"on_each_member's_sign": {"agree": 2, "disagree": 0}, "on_each_pair's_order": {"agree": 1, "disagree": 0}, "mean_difference": 0.135, "mean_absolute_difference_as_percent_of_the_mean_size": 3.0, "mean_absolute_difference_in_changes_between_members_as_percent_of_their_mean_size": 12.0}}}]}